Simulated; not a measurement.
{"formula": "Ba8Bi4OF2", "space_group": "I4/mmm", "property": "infrared spectrum", "method": {"name": "r²SCAN+rVV10, from the harmonic vibrations at Γ and the Born charges, with the response to a field in r²SCAN", "program": "dft", "known_error": "In our tests of r²SCAN on 200 measured infrared and Raman lines of 41 crystals, half of the frequencies were within 1.6% and nine in ten within 7%, soft ones worst, but no intensity was compared with a measurement."}, "notes": ["By symmetry, the optical modes are 5A1g + B1g + 6Eg, seen in Raman spectra alone; 7A2u + 8Eu, seen in infrared spectra alone; and B2u, seen in neither.", "Only a few kinds of bond are examined in naming a mode's motion, so it may also stretch others.", "The lines are at their harmonic, transverse frequencies, and a negative one is imaginary. Stability away from Γ wasn't calculated. Intensities are areas, averaged over directions and for a mole of the formula as it's written. A relative one has the largest as 100, and is null where symmetry forbids the line. Brackets give the direction of the field that is absorbed. Only the main shares of the kinetic energy are given.", "The remaining notes are on the crystal's structure and ground state.", "Without spin–orbit coupling, the gap in r²SCAN+rVV10 of a compound of Pb, Bi or Po can be far wider than the real one, as it is in PbTe and Bi₂Te₃.", "With spin–orbit coupling a gap in r²SCAN+rVV10 is usually too narrow, so it needn't be nearer the real one than the gap without."], "caution": "Some of these results are doubtful; see the notes after them.", "structure": {"cell": {"a": 5.23, "c": 38.302}, "sites": [["Ba", "4c", 0, 0.5, 0], ["Ba", "4d", 0, 0.5, 0.25], ["Ba", "4e", 0, 0, 0.0836], ["Ba", "4e", 0, 0, 0.3404], ["Bi", "4e", 0, 0, 0.1787], ["Bi", "4e", 0, 0, 0.4329], ["O", "2a", 0, 0, 0], ["F", "4e", 0, 0, 0.2714]], "relaxed_in": "r²SCAN+rVV10", "starting_structure": "a calculated one, made by putting other elements into a structure from the Materials Project or the Crystallography Open Database and relaxing it with the learned potential PET-OMat"}, "values": {"infrared_active_lines": 15, "strongest_line_cm-1": null, "as_calculated_for_the_unstable_structure": {"strongest_line_cm-1": 214, "its_intensity_km_per_mol": 1548, "total_intensity_km_per_mol": 5116, "highest_polar_longitudinal_frequency_cm-1": 281, "lines": [{"frequency_cm-1": -82, "symmetry": "A2u (∥ c)", "relative_intensity": 26, "raman_active": false, "kinetic_energy": "O 62%, Ba 37%"}, {"frequency_cm-1": 22, "symmetry": "Eu (⊥ c)", "relative_intensity": 0, "raman_active": false, "kinetic_energy": "Ba 50%, Bi 47%"}, {"frequency_cm-1": 32, "symmetry": "Eg", "relative_intensity": null, "raman_active": true, "kinetic_energy": "Bi 51%, Ba 49%"}, {"frequency_cm-1": 44, "symmetry": "B1g", "relative_intensity": null, "raman_active": true, "kinetic_energy": "Ba 100%"}, {"frequency_cm-1": 46, "symmetry": "Eg", "relative_intensity": null, "raman_active": true, "kinetic_energy": "Bi 67%, Ba 33%"}, {"frequency_cm-1": 53, "symmetry": "A2u (∥ c)", "relative_intensity": 0, "raman_active": false, "kinetic_energy": "Ba 52%, Bi 46%"}, {"frequency_cm-1": 54, "symmetry": "B2u", "relative_intensity": null, "raman_active": false, "kinetic_energy": "Ba 100%"}, {"frequency_cm-1": 55, "symmetry": "Eu (⊥ c)", "relative_intensity": 5, "raman_active": false, "kinetic_energy": "Ba 97%"}, {"frequency_cm-1": 57, "symmetry": "A1g", "relative_intensity": null, "raman_active": true, "kinetic_energy": "Bi 55%, Ba 45%"}, {"frequency_cm-1": 62, "symmetry": "Eu (⊥ c)", "relative_intensity": 2, "raman_active": false, "kinetic_energy": "Ba 79%, Bi 20%"}, {"frequency_cm-1": 63, "symmetry": "Eg", "relative_intensity": null, "raman_active": true, "kinetic_energy": "Ba 51%, Bi 49%"}, {"frequency_cm-1": 66, "symmetry": "Eu (⊥ c)", "relative_intensity": 49, "raman_active": false, "kinetic_energy": "Ba 53%, Bi 47%"}, {"frequency_cm-1": 70, "symmetry": "Eu (⊥ c)", "relative_intensity": 3, "raman_active": false, "kinetic_energy": "Ba 59%, Bi 40%"}, {"frequency_cm-1": 74, "symmetry": "Eg", "relative_intensity": null, "raman_active": true, "kinetic_energy": "Ba 67%, Bi 33%"}, {"frequency_cm-1": 78, "symmetry": "A1g", "relative_intensity": null, "raman_active": true, "kinetic_energy": "Bi 92%"}, {"frequency_cm-1": 83, "symmetry": "A2u (∥ c)", "relative_intensity": 4, "raman_active": false, "kinetic_energy": "Bi 50%, Ba 46%"}, {"frequency_cm-1": 86, "symmetry": "A2u (∥ c)", "relative_intensity": 17, "raman_active": false, "kinetic_energy": "Ba 49%, Bi 49%"}, {"frequency_cm-1": 87, "symmetry": "A1g", "relative_intensity": null, "raman_active": true, "kinetic_energy": "Ba 78%, Bi 22%"}, {"frequency_cm-1": 105, "symmetry": "Eu (⊥ c)", "relative_intensity": 13, "raman_active": false, "kinetic_energy": "Ba 92%"}, {"frequency_cm-1": 106, "symmetry": "Eg", "relative_intensity": null, "raman_active": true, "kinetic_energy": "Ba 91%"}, {"frequency_cm-1": 113, "symmetry": "A1g", "relative_intensity": null, "raman_active": true, "kinetic_energy": "Ba 67%, Bi 31%"}, {"frequency_cm-1": 124, "symmetry": "A2u (∥ c)", "relative_intensity": 0, "raman_active": false, "kinetic_energy": "Ba 95%"}, {"frequency_cm-1": 148, "symmetry": "A2u (∥ c)", "relative_intensity": 11, "raman_active": false, "kinetic_energy": "Ba 61%, O 33%"}, {"frequency_cm-1": 181, "symmetry": "Eu (⊥ c)", "relative_intensity": 63, "raman_active": false, "kinetic_energy": "F 93%", "motion": "stretches Ba–F"}, {"frequency_cm-1": 186, "symmetry": "Eg", "relative_intensity": null, "raman_active": true, "kinetic_energy": "F 91%", "motion": "stretches Ba–F"}, {"frequency_cm-1": 214, "symmetry": "Eu (⊥ c)", "relative_intensity": 100, "raman_active": false, "kinetic_energy": "O 91%", "motion": "stretches Ba–O"}, {"frequency_cm-1": 246, "symmetry": "A1g", "relative_intensity": null, "raman_active": true, "kinetic_energy": "F 96%", "motion": "stretches Ba–F"}, {"frequency_cm-1": 265, "symmetry": "A2u (∥ c)", "relative_intensity": 37, "raman_active": false, "kinetic_energy": "F 94%", "motion": "stretches Ba–F"}]}}, "ground_state": {"method": "r²SCAN+rVV10", "program": "dft", "energy_above_hull_meV_per_atom": 7, "magnetic_order": "none"}, "notes_on_the_results": {"notes": ["No line or strength counts as a value, since the structure is unstable.", "The Born charges, as means over directions and each element's atoms, are 2.58 for Ba, −3.27 for Bi, −3.16 for O and −2.19 for F. A line's dipole needn't follow from the mean Born charges, since their principal values run from −3.57 to −2.34 for O.", "An imaginary frequency means that in r²SCAN+rVV10 the crystal would distort along that vibration. Moving the atoms along the vibration at 82i cm⁻¹ would lower the space group to I4mm.", "Spin–orbit coupling closes the gap in r²SCAN+rVV10, so these values, which leave it out, may be far off."]}, "run_times": {"this_property": ["r²SCAN+rVV10 finite-difference Γ-point phonons with their ground state (15 atoms, 81 k-points): 2.0 min on 16 vCPUs (AMD EPYC).", "r²SCAN DFPT permittivity and Born charges with their ground state (15 atoms, 81 k-points, 200-point k-mesh for the density and further k-points of its own for the field's response): 84 s on 16 vCPUs (AMD EPYC).", "Together these used 54 vCPU-minutes."]}}